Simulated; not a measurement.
{"film": "Mo3Si", "face": "Mo₃Si(110)", "precursor": "MoH2Cp2", "co_reactants": ["SiH3CH3"], "abbreviations": {"CpH": "cyclopentadiene, C5H6", "Cp": "cyclopentadienyl, C5H5"}, "about": "A calculated cycle of thermal atomic layer deposition (ALD), in growth on one face of the film itself, so it says nothing of nucleation on another material. Its values are calculated, and use a measurement only where they say so. The precursor and the process may never have been tried, and volatility wasn't calculated. * marks an adsorbed species, (g) a gas and (s) a solid. Formulas show which atoms are joined, and no multiple bonds.", "caveat": "In rev-vdW-DF2's tests of this slab with Cl, CO and an adatom, a finer k-mesh than the energies' moved an energy of adsorption by up to 0.008 eV (0.5%), a wider cell (where the site was the same) by 0.005 eV (0.3%), and more held layers by 0.05 eV (3.1%), where the percentages are of those energies' mean size.", "series": ["Thermal ALD on Mo₃Si(110) with SiH3CH3, in which the metal's precursor changes", "Thermal ALD on Mo₃Si(110) from MoH2Cp2, in which the co-reactant changes", "Thermal ALD from MoH2Cp2 and SiH3CH3, in which the film or its face changes"], "conditions": "MoH2Cp2 at 10 Pa for 2 s, then SiH3CH3 at 100 Pa for 10 s, each followed by 5 s in vacuum.", "method": {"slab": "The slab was cut from the crystal at rev-vdW-DF2's lattice (a = 4.891 Å), and is 6.7 Å thick, with its lowest 44% of atoms held and Si outermost. In rev-vdW-DF2 it had the lowest surface energy of 15 endings of 5 low-index faces that aren't polar, each in its smallest cell, at chemical potentials midway between those of the film's equilibria with its two neighbouring solids.", "dft": "Plane-wave PAW DFT in our DFT code. Each adsorbed fragment and each step was calculated alone on a slab about 11 to 14 Å wide. Learned potentials proposed poses and paths, and rev-vdW-DF2 gave the structures and the adsorbates' harmonic vibrations. r²SCAN+rVV10, optB88-vdW and RPBE are single points on those. optB88-vdW is close kin to rev-vdW-DF2, so their agreement shows little. RPBE has no dispersion, and can leave a molecule unbound on those structures, which acts as a false barrier to its landing, so its kinetics means little for bulky precursors.", "network": "The steps were listed by rule: the loss of each ligand, the scissions of small fragments, chosen transfers of H and of ligands, and the ways to volatile products. A step outside that list may be faster. A metal complex or silane that any of our cycles doses is taken only in the pose in which it lands, even where a step makes it on the face. Some have a form that is lower by 0.2 to about 2 eV, so such a step can be far too slow. A larger ligand breaks down only by the one or two routes that a rough search with the learned potential PET-MAD found easiest, and takes H in one order. That choice matters: for one Ru precursor, adding other cycles' carbon fragments cut the growth 7 to 600 times, and the precursor's own deposition thousands of times.", "rates": "Harmonic transition-state theory, on the adsorbates' own modes less a saddle's lowest, with those under 50 cm⁻¹ raised to that, and ideal gases with their full entropy. There's no tunnelling, and equivalent paths count once. Diffusion and a molecule's landing in its adsorbed state are assumed to have no barrier. An atom joins or leaves a solid, with no barrier, as a bare adatom. On a flat face a lone one usually lies well above the solid, so the last ligand may leave more easily at a real step or island. A metal atom can also do so with one of the face's O, as at a kink, and in a further run with one halogen. Either can give etching, which may or may not be real. Where DFT's layers of a compound film's own elements, or of Al or Zn, gather into islands, atoms also pass straight between those and the solids, which can speed etching as well as growth, though a step's values are a lone adatom's. Other atoms first have to leave theirs.", "simulation": "Our own mean-field rate equations, with 15 sites a nm² and nothing fitted to measurements, ran from the clean face for up to 100 cycles. Residues can go on building up for thousands, so even a growth that isn't marked as still changing may later fall, or stop. By-products never return, one with a metal, Si or B but no C or H leaves no faster than its vapour pressure in that functional allows (where it isn't also a reactant, and the calculated solids and 100 Pa of O2 can make it up; RPBE's is often many powers of ten above the others', and can give false etching), and the face keeps its structure. In a cycle, residues stay on top and block the face, and a solid that their chemical potentials favour is only noted. The precursor was also run by itself, on the steps that all its cycles on this face share, and once more with its metal's carbides, nitrides, oxides and phosphides free to grow and one atomic layer of the film within reach. Any carbon of its own can also become graphite, with no barrier, in a third such run, and in no other. In those three its own O, and its N except on a nitride, are crowded as its other fragments are. No other solid has a surface of its own, so the model can miss the growth of an oxide that ends a real window. The cycles ended sooner only where they repeated exactly, or were very slow to integrate. Any others are marked as still changing if their deposit varied by over 5% plus 0.005 atoms a nm² in the last 30, unless they swing. A swing's mean can depend on the time steps. The metal and each calculated compound of the film's two elements can grow, with no barrier to nucleation or to mixing, though a bare metal atom reaches a compound only through its pure solid, and one atomic layer of the earlier film can react in each cycle, or in the whole of a reactant's run by itself. Many windows rest on that depth. Si or B that nothing takes up stays adsorbed, so its dose limits itself by assumption. Bare foreign adatoms that are under 1e-20 a site name no solid, unless the face also holds islands of them, or bare carbon chains.", "crowding": "A fragment's binding weakens as in DFT's layers of it, or of one with the same two or more atoms other than H, and steeply beyond the densest, which a small cell can make too sharp for a large ligand. Any other, and NH3, is raised by the layer's spreading pressure times its van der Waals footprint, and if it's volatile by at most its binding. Any attraction in DFT's layers is left out, unless single atoms gather into islands. A gas with a calculated vapour pressure counts as volatile above 1e-4 Pa, a sharp switch that can itself start or stop the growth. Only this cycle's own layers lend their curves, so another cycle on this face may crowd the same fragment differently. A molecule that may lie on top of the layer takes almost no room, so one that evaporates slowly can pile up past a layer. A metal complex's saddle is raised as its reactants are, and any other by the mean of its two sides. There are no hydrogen bonds between unlike species, so NH3 and H2O are hindered too much. In 5678 of our rev-vdW-DF2 calculations of a fragment or a saddle in a layer of another, made after this rule was chosen, the mean rise was 0.52 eV, and 0.80 eV by this rule, whose mean error was 0.50 eV (77% of the rises' mean size). 40% of those layers were of O, CO, Cl or F, and 75% on pure metals. A full layer can jam, since a step's products need their whole size in it, which can give a false lack of growth. Growth can be very sensitive to those sizes: making one residue 7% smaller cut one cycle's a hundredfold, and giving fragments that differ only in H their own sizes, in place of one, moved some onsets by over 200 K, in several functionals alike. The model also assumes that H crowds only H, that bare metal atoms crowd only each other, that a co-reactant's own O, N, halogen, Si, B, Al or Zn species crowd only each other (but for O beside a halide or oxide precursor), and that all the rest crowd each other. In DFT's layers those groups do crowd each other. The assumption stands in for a real layer's defects and for reactions on top of it, so the groups' amounts can add up to more than a real face holds. One further run has a single group. Where a layer was calculated in two cells, and its lone fragment binds more strongly in the wider one than in the narrower, that gain is left out, as is any smaller repulsion."}, "checks_against_measurements": ["This model missed our pass mark against published processes (70% of each outcome right, and temperatures within 50 K, better than guessing their median and 75% in order). So did an earlier version, whose cases guided its changes. It ran at its own doses, on flat faces, and is fitted to no case, but wasn't built blind to any. Growth counted, self-limited or not, at any temperature that the paper tried, unless one foreign solid stayed favoured. The figures are rev-vdW-DF2's. Its new cases are too few for a pass. Of 6 processes that grew the metal, it grew it in 3, but all of those are just old cases with one more dose. In 6 that grew an oxide or a nitride, it grew no metal, but nothing else either. For 7 precursors, its temperatures of decomposition were a mean 219 K from the published ones (42% of the absolute temperature; +162 K with its sign), or 120 K (23%; +40 K) if their carbon can become graphite, against 85 K for guessing their median. Many of the published ones are only upper bounds, and one is disputed. On the old cases, which are no test of the changes, it grew the metal in 19 of the 24 that did (RPBE in 4, and rev-vdW-DF2 in 2 if every adsorbate crowds every other), and wrongly in 3 of the 11 that didn't. It was off by 78 K (16%; +58 K) in 18 lowest reported temperatures of growth, against 47 K for guessing, and by 267 K (50%; +255 K) in 8 of decomposition, or 126 K (24%; +37 K) with graphite, against 86 K. Temperatures outside 50 to 650 °C count as those ends, and without graphite 9 of the 15 precursors didn't decompose below 650 °C. Most of the processes that grew the metal burn the ligands of Ru, Rh or Ir, and none confirms the model's growth from a chloride, or of a silicide or an aluminide.", "Against the tabulated enthalpies of 26 whole reactions of 12 precursors (halides, carbonyls and RuO₄), for each molecule of precursor, the mean absolute error was 1.57 eV (47% of the mean size) in rev-vdW-DF2, 1.59 (47%) in r²SCAN+rVV10, 1.94 (57%) in optB88-vdW and 1.76 (52%) in RPBE. Every one was too far uphill in every method, so the methods' spread doesn't show this error. VASP repeated three of them in all but RPBE, and was a further 0.05 to 0.36 eV uphill (2% to 13% of the error). In rev-vdW-DF2, 93 differences between them of over 0.3 eV (5.1 on average) were 15% off, and 95% had the right sign. So rev-vdW-DF2 missed our pass mark (0.5 eV and 15%). For 3 that burn two precursors' ligands, the mean absolute error was 5.53 eV (8.9% of the mean size) in rev-vdW-DF2, 4.46 (7.1%) in r²SCAN+rVV10, 5.67 (9.1%) in optB88-vdW and 4.88 (7.8%) in RPBE. So rev-vdW-DF2 missed our pass mark (the same).", "Against 15 barriers of small molecules on Ru, Rh, Ir and NiAl, derived from measurements (three are those of functionals that match molecular beams, one of them RPBE), the mean absolute error was 0.41 eV (46% of the mean size) in rev-vdW-DF2, 0.50 (55%) in r²SCAN+rVV10, 0.35 (39%) in optB88-vdW and 0.16 (18%) in RPBE. On average rev-vdW-DF2 put the 7 from the gas 0.56 eV (77%) too low, the 5 splittings on the surface 0.29 eV (31%) too low and the 3 recombinations 0.28 eV (22%) too high. In rev-vdW-DF2, 29 differences between them of over 0.2 eV (0.87 on average) were 58% off, and 86% had the right sign. So rev-vdW-DF2 missed our pass mark (0.2 eV and 25%, with differences under 50% off and 85% right in sign). RPBE met it. Trends between faces are barely tested. No measured case had a halogen, a precursor or a large ligand, or was on Mo or a silicide.", "Against 9 binding energies of H, O and small molecules on Ru, Rh and Ir, derived from measurements, the mean absolute error was 0.33 eV (29% of the mean size) in rev-vdW-DF2, 0.49 (43%) in r²SCAN+rVV10, 0.33 (29%) in optB88-vdW and 0.29 (25%) in RPBE. In rev-vdW-DF2, all of them were too strong. RPBE's error is mostly that of NH₃ and two alkanes, which it binds too weakly or not at all. In rev-vdW-DF2, 7 differences between them of over 0.2 eV (0.61 on average) were 25% off, and 100% had the right sign. So rev-vdW-DF2 missed our pass mark (0.2 eV and 25%, with differences under 50% off and 85% right in sign). Trends between faces are barely tested. No measured case had a halogen, a precursor or a large ligand, or was on Mo or a compound."], "this_network": {"fragments": 66, "steps": {"with a saddle": 93, "with an estimated top": 2}, "layers": 12}, "how_steps_are_given": "Each functional's list is the reaction energy and the barrier (electronic, in eV), and log10 of the rate constant per second at 200, 300 and 400 °C. All are for the bare face, and count from reactants that lie apart, so crowding changes them. A rate is the constant times each reactant's coverage, and a landing's is for one site at its dose's pressure. The bonds and the prefactor are rev-vdW-DF2's, and the prefactor goes with the electronic barrier at 300 °C. The lists of fastest steps rank only scissions, chosen transfers and desorption, and not additions or most other reverse steps, which may be faster.", "cycle": {"simulation": "rev-vdW-DF2's at 400 °C", "outcome": "no growth of Mo3Si, with solid SiC favoured", "route": "A closed route for one unit of film, which doesn't run at any useful rate. It's pieced together from the commonest steps in any of that simulation's cycles, with a preference for taking up a co-reactant and for ordinary by-products. It builds more of a large ligand than it takes up, by running that ligand's breakdown backwards. That is unlikely to be real, as the listed steps can make few other large molecules.", "net": {"reaction": "3 MoH2Cp2(g) + SiH3CH3(g) → Mo3Si(s) + 31/5 CpH(g) + 12/5 H2(g)", "electronic energy, and free energy at 200, 300 and 400 °C with each gas at 1 bar, in eV": {"rev-vdW-DF2": [0.14, -3.19, -3.88, -4.56], "r²SCAN+rVV10": [0.6, -2.73, -3.42, -4.1], "optB88-vdW": [0.26, -3.07, -3.76, -4.44], "RPBE": [-0.62, -3.95, -4.65, -5.32]}, "agreement": "The functionals agree on the sign at 300 °C, where they differ by up to 1.23 eV, or 31% of its mean size.", "by_other_methods": {"about": "Enthalpy at 298 K, partly from measurement. The gases and the solid's free atoms are in each method, in Gaussians, with rev-vdW-DF2's vibrations. The atoms condense by their elements' measured enthalpies of sublimation (CRC Handbook, 2000), and a compound forms from its elements in rev-vdW-DF2. It has no spin–orbit coupling, whose lowering of a heavy atom would put deposition further downhill. No rate or simulation uses it. Against the tabulated enthalpies of 12 reductions of gaseous halides and oxides by H₂, the mean absolute error was 0.46 eV (20% of the mean size) in ωB97M-V, 0.55 (23%) in ωB97M(2) and 0.35 (15%) in CCSD(T). So ωB97M-V missed our pass mark (0.5 eV and 15%). On the 26 reactions by which the slabs' methods were checked, the mean absolute error was 0.72 eV (21% of the mean size) in ωB97M-V, 0.85 (25%) in ωB97M(2) and 0.32 (9.4%) in CCSD(T). On the 3 that burn ligands, the mean absolute error was 1.68 eV (2.7% of the mean size) in ωB97M-V, 1.68 (2.7%) in ωB97M(2) and 0.32 (2.1%) in CCSD(T) (on the 1 that gave a value). No scored case had Rh or Ir.", "enthalpy_at_25_°C_eV": {"CCSD(T)": -0.81, "ωB97M-V": -1.63, "ωB97M(2)": 0.31}}}, "doses": [{"dose": "MoH2Cp2", "sum": "3 MoH2Cp2(g) + Si* → Mo3Si(s) + 6 CpH(g)", "steps": [{"step": "MoH2Cp2(g) → MoH2Cp2*", "times": "3", "rev-vdW-DF2": [-1.43, 0.0, 3.7, 3.7, 3.7], "r²SCAN+rVV10": [-1.45, 0.0, 3.7, 3.7, 3.7], "optB88-vdW": [-1.45, 0.0, 3.7, 3.7, 3.7], "RPBE": [0.24, 0.24, -3.6, -3.1, -2.7]}, {"step": "MoH2Cp2* → MoH2(Cp)* + (Cp)*", "times": "3", "note": "Its top isn't a converged saddle, but is held where a learned potential's was.", "rev-vdW-DF2": [-1.2, 0.0, 13.0, 13.1, 13.1], "r²SCAN+rVV10": [-1.25, 0.0, 13.0, 13.1, 13.1], "optB88-vdW": [-1.15, 0.0, 13.0, 13.1, 13.1], "RPBE": [-1.25, 0.0, 13.0, 13.1, 13.1], "log10_prefactor": 13.1}, {"step": "MoH2(Cp)* → MoH(Cp)* + H*", "times": "3", "rev-vdW-DF2": [-0.06, 0.14, 11.7, 11.9, 12.1], "r²SCAN+rVV10": [-0.11, 0.16, 11.4, 11.7, 11.9], "optB88-vdW": [-0.02, 0.12, 11.9, 12.1, 12.2], "RPBE": [-0.04, 0.14, 11.7, 11.9, 12.1], "bonds_at_the_saddle": "Mo–H 2.50 Å", "log10_prefactor": 13.1}, {"step": "MoH(Cp)* → Mo(Cp)* + H*", "times": "3", "rev-vdW-DF2": [0.12, 0.38, 9.4, 10.1, 10.6], "r²SCAN+rVV10": [0.14, 0.43, 8.9, 9.7, 10.2], "optB88-vdW": [0.17, 0.36, 9.6, 10.3, 10.7], "RPBE": [0.15, 0.43, 8.9, 9.7, 10.2], "bonds_at_the_saddle": "Mo–H 2.57 Å", "log10_prefactor": 13.5}, {"step": "Mo(Cp)* → Mo(cyclo[CCHCHCHCH])* + H*", "times": "3", "rev-vdW-DF2": [0.55, 1.63, -3.8, -1.0, 0.9], "r²SCAN+rVV10": [0.53, 1.7, -4.6, -1.7, 0.4], "optB88-vdW": [0.63, 1.7, -4.5, -1.6, 0.4], "RPBE": [0.82, 1.82, -5.8, -2.7, -0.5], "bonds_at_the_saddle": "C–H 1.66 Å", "log10_prefactor": 13.3}, {"step": "Mo(cyclo[CCHCHCHCH])* → Mo* + cyclo[CCHCHCHCH]*", "times": "3", "rev-vdW-DF2": [1.59, 2.49, -12.3, -7.7, -4.5], "r²SCAN+rVV10": [1.78, 2.69, -14.4, -9.4, -6.0], "optB88-vdW": [1.55, 2.39, -11.2, -6.8, -3.7], "RPBE": [1.67, 2.42, -11.5, -7.1, -3.9], "bonds_at_the_saddle": "Mo–C 2.82 Å", "log10_prefactor": 14.2}, {"step": "cyclo[CCHCHCHCH]* + H* → (Cp)*", "times": "3", "rev-vdW-DF2": [0.0, 0.95, 3.6, 5.4, 6.6], "r²SCAN+rVV10": [-0.02, 1.01, 3.1, 4.9, 6.2], "optB88-vdW": [-0.1, 0.95, 3.7, 5.4, 6.6], "RPBE": [-0.26, 0.82, 5.0, 6.5, 7.6], "bonds_at_the_saddle": "C–H 1.71 Å", "log10_prefactor": 13.8}, {"step": "(Cp)* + H* → CpH*", "times": "6", "rev-vdW-DF2": [-0.4, 0.39, 8.9, 9.5, 10.0], "r²SCAN+rVV10": [-0.42, 0.48, 7.9, 8.7, 9.3], "optB88-vdW": [-0.37, 0.36, 9.2, 9.8, 10.2], "RPBE": [-0.26, 0.41, 8.6, 9.3, 9.8], "bonds_at_the_saddle": "C–H 1.58 Å", "log10_prefactor": 12.9}, {"step": "CpH* → CpH(g)", "times": "6", "rev-vdW-DF2": [1.32, 1.32, 4.7, 7.1, 8.8], "r²SCAN+rVV10": [1.42, 1.42, 3.7, 6.3, 8.1], "optB88-vdW": [1.23, 1.23, 5.7, 7.9, 9.5], "RPBE": [0.08, 0.08, 13.0, 13.1, 13.1], "log10_prefactor": 18.8}, {"step": "Mo* → Mo(s)", "times": "3", "reaction_energy_eV": {"rev-vdW-DF2": -1.19, "r²SCAN+rVV10": -1.27, "optB88-vdW": -1.19, "RPBE": -1.09}}, {"step": "3 Mo(s) + Si* → Mo3Si(s)", "reaction_energy_eV": {"rev-vdW-DF2": -0.87, "r²SCAN+rVV10": -1.03, "optB88-vdW": -0.8, "RPBE": -0.95}}]}, {"dose": "SiH3CH3", "sum": "SiH3CH3(g) → 1/5 CpH(g) + 12/5 H2(g) + Si*", "steps": [{"step": "SiH3CH3(g) → SiH3CH3*", "rev-vdW-DF2": [-1.43, 0.0, 5.1, 5.0, 5.0], "r²SCAN+rVV10": [-1.54, 0.0, 5.1, 5.0, 5.0], "optB88-vdW": [-1.3, 0.0, 5.1, 5.0, 5.0], "RPBE": [-0.75, 0.0, 5.1, 5.0, 5.0]}, {"step": "SiH3CH3* → SiH2CH3* + H*", "rev-vdW-DF2": [0.02, 0.31, 10.1, 10.6, 10.9], "r²SCAN+rVV10": [-0.05, 0.26, 10.6, 11.0, 11.3], "optB88-vdW": [0.14, 0.38, 9.3, 10.0, 10.4], "RPBE": [0.09, 0.31, 10.0, 10.5, 10.9], "bonds_at_the_saddle": "Si–H 1.82 Å", "log10_prefactor": 13.3}, {"step": "SiH2CH3* → SiHCH3* + H*", "rev-vdW-DF2": [0.12, 0.12, 11.7, 12.0, 12.2], "r²SCAN+rVV10": [0.15, 0.15, 11.3, 11.7, 11.9], "optB88-vdW": [0.13, 0.13, 11.5, 11.8, 12.0], "RPBE": [0.15, 0.15, 11.3, 11.6, 11.9], "bonds_at_the_saddle": "Si–H 2.34 Å", "log10_prefactor": 13.0}, {"step": "SiHCH3* → SiCH3* + H*", "rev-vdW-DF2": [0.25, 0.25, 10.7, 11.3, 11.6], "r²SCAN+rVV10": [0.23, 0.23, 11.0, 11.5, 11.8], "optB88-vdW": [0.31, 0.31, 10.1, 10.8, 11.2], "RPBE": [0.3, 0.3, 10.2, 10.8, 11.3], "bonds_at_the_saddle": "Si–H 2.45 Å", "log10_prefactor": 13.5}, {"step": "SiCH3* → CH3* + Si*", "rev-vdW-DF2": [0.12, 1.04, 1.6, 3.5, 4.8], "r²SCAN+rVV10": [0.2, 1.16, 0.2, 2.4, 3.8], "optB88-vdW": [0.17, 1.1, 1.0, 3.0, 4.3], "RPBE": [0.26, 1.19, 0.0, 2.2, 3.7], "bonds_at_the_saddle": "C–Si 2.21 Å", "log10_prefactor": 12.6}, {"step": "CH3* → CH2* + H*", "rev-vdW-DF2": [0.63, 0.87, 3.8, 5.2, 6.2], "r²SCAN+rVV10": [0.65, 0.94, 3.1, 4.6, 5.7], "optB88-vdW": [0.71, 0.94, 3.0, 4.5, 5.6], "RPBE": [0.88, 1.08, 1.6, 3.4, 4.6], "bonds_at_the_saddle": "C–H 1.76 Å", "log10_prefactor": 12.8}, {"step": "CH2* → CH* + H*", "rev-vdW-DF2": [0.31, 0.49, 9.0, 9.8, 10.3], "r²SCAN+rVV10": [0.35, 0.58, 8.0, 8.9, 9.5], "optB88-vdW": [0.41, 0.54, 8.5, 9.3, 9.9], "RPBE": [0.45, 0.58, 8.1, 9.0, 9.6], "bonds_at_the_saddle": "C–H 1.82 Å", "log10_prefactor": 14.1}, {"step": "2 CH* → C2H2*", "times": "2/5", "rev-vdW-DF2": [-0.38, 0.58, 6.7, 7.8, 8.6], "r²SCAN+rVV10": [-0.45, 0.61, 6.4, 7.6, 8.4], "optB88-vdW": [-0.4, 0.62, 6.4, 7.6, 8.4], "RPBE": [-0.45, 0.59, 6.7, 7.8, 8.6], "bonds_at_the_saddle": "C–C 2.16 Å", "log10_prefactor": 13.0}, {"step": "C2H2* → CHC* + H*", "times": "2/5", "rev-vdW-DF2": [0.52, 0.79, 5.9, 7.2, 8.1], "r²SCAN+rVV10": [0.54, 0.88, 5.0, 6.4, 7.4], "optB88-vdW": [0.61, 0.86, 5.1, 6.5, 7.5], "RPBE": [0.75, 1.02, 3.5, 5.2, 6.4], "bonds_at_the_saddle": "C–H 1.64 Å", "log10_prefactor": 14.1}, {"step": "CHC* + CH* → CHCHC*", "times": "1/5", "rev-vdW-DF2": [-0.94, 0.75, 4.9, 6.3, 7.3], "r²SCAN+rVV10": [-1.03, 0.81, 4.3, 5.8, 6.9], "optB88-vdW": [-0.99, 0.72, 5.3, 6.6, 7.6], "RPBE": [-1.08, 0.65, 6.0, 7.2, 8.1], "bonds_at_the_saddle": "C–C 2.08 Å", "log10_prefactor": 12.9}, {"step": "CHCHC* + CHC* → CCHCHCHC*", "times": "1/5", "rev-vdW-DF2": [0.06, 1.28, -0.4, 2.0, 3.7], "r²SCAN+rVV10": [0.15, 1.31, -0.8, 1.6, 3.4], "optB88-vdW": [-0.03, 1.26, -0.3, 2.1, 3.7], "RPBE": [-0.22, 1.21, 0.3, 2.6, 4.2], "bonds_at_the_saddle": "C–C 2.14 Å", "log10_prefactor": 13.2}, {"step": "CCHCHCHC* → cyclo[CCCHCHCH]*", "times": "1/5", "rev-vdW-DF2": [-0.19, 0.87, 4.3, 5.9, 7.0], "r²SCAN+rVV10": [-0.29, 0.9, 3.9, 5.6, 6.8], "optB88-vdW": [-0.17, 0.89, 4.1, 5.7, 6.9], "RPBE": [-0.34, 0.77, 5.3, 6.7, 7.7], "bonds_at_the_saddle": "C–C 2.14 Å", "log10_prefactor": 13.5}, {"step": "cyclo[CCCHCHCH]* + H* → cyclo[CCHCHCHCH]*", "times": "1/5", "rev-vdW-DF2": [-0.49, 0.53, 7.7, 8.6, 9.3], "r²SCAN+rVV10": [-0.45, 0.59, 7.0, 8.1, 8.8], "optB88-vdW": [-0.56, 0.53, 7.7, 8.6, 9.3], "RPBE": [-0.44, 0.55, 7.4, 8.4, 9.1], "bonds_at_the_saddle": "C–H 1.60 Å", "log10_prefactor": 13.3}, {"step": "cyclo[CCHCHCHCH]* + H* → (Cp)*", "times": "1/5", "values": "as above"}, {"step": "(Cp)* + H* → CpH*", "times": "1/5", "values": "as above"}, {"step": "CpH* → CpH(g)", "times": "1/5", "values": "as above"}, {"step": "2 H* → H2*", "times": "12/5", "rev-vdW-DF2": [-0.2, 0.04, 13.0, 13.1, 13.1], "r²SCAN+rVV10": [-0.16, 0.1, 13.0, 13.1, 13.1], "optB88-vdW": [-0.27, 0.0, 13.0, 13.1, 13.1], "RPBE": [-0.3, 0.0, 13.0, 13.1, 13.1], "bonds_at_the_saddle": "H–H 1.39 Å", "log10_prefactor": 13.4}, {"step": "H2* → H2(g)", "times": "12/5", "rev-vdW-DF2": [0.38, 0.38, 11.6, 12.2, 12.5], "r²SCAN+rVV10": [0.45, 0.45, 10.9, 11.5, 12.0], "optB88-vdW": [0.32, 0.32, 12.2, 12.6, 12.9], "RPBE": [0.16, 0.16, 13.0, 13.1, 13.1], "log10_prefactor": 15.5}]}]}, "competing_reactions": {"fastest_steps_of_each_reactant_and_ligand": {"MoH2Cp2*": [{"step": "MoH2Cp2* → MoH2(Cp)* + (Cp)*", "values": "as above"}, {"step": "MoH2Cp2* → MoH2(cyclo[CCHCHCHCH])(Cp)* + H*", "rev-vdW-DF2": [-1.09, 0.2, 12.1, 12.3, 12.5], "r²SCAN+rVV10": [-1.18, 0.2, 12.1, 12.3, 12.5], "optB88-vdW": [-1.03, 0.3, 11.1, 11.5, 11.7], "RPBE": [-0.96, 0.29, 11.1, 11.5, 11.8], "bonds_at_the_saddle": "C–H 1.33 Å", "log10_prefactor": 14.1}, {"step": "MoH2Cp2* + H* → MoHCp2* + H2*", "rev-vdW-DF2": [-0.3, 0.24, 11.3, 11.7, 12.0], "r²SCAN+rVV10": [-0.38, 0.27, 11.0, 11.4, 11.8], "optB88-vdW": [-0.31, 0.22, 11.5, 11.9, 12.1], "RPBE": [-0.35, 0.2, 11.7, 12.0, 12.3], "bonds_at_the_saddle": "Mo–H 2.02 Å, H–H 1.26 Å", "log10_prefactor": 13.8}, {"step": "MoH2Cp2* → MoH2Cp2(g)", "rev-vdW-DF2": [1.43, 1.43, 2.5, 5.2, 7.0], "r²SCAN+rVV10": [1.45, 1.45, 2.3, 5.0, 6.8], "optB88-vdW": [1.45, 1.45, 2.3, 5.0, 6.9], "RPBE": [-0.24, 0.0, 13.0, 13.1, 13.1], "log10_prefactor": 17.8}], "SiH3CH3*": [{"step": "SiH3CH3* → SiH2CH3* + H*", "values": "as above"}, {"step": "SiH3CH3* → SiH3* + CH3*", "rev-vdW-DF2": [0.18, 0.89, 3.2, 4.8, 5.9], "r²SCAN+rVV10": [0.16, 0.88, 3.3, 4.9, 6.0], "optB88-vdW": [0.22, 0.96, 2.4, 4.2, 5.4], "RPBE": [0.23, 0.99, 2.2, 3.9, 5.2], "bonds_at_the_saddle": "C–Si 2.26 Å", "log10_prefactor": 12.6}, {"step": "SiH3CH3* → SiH3CH3(g)", "rev-vdW-DF2": [1.43, 1.43, 2.0, 4.6, 6.3], "r²SCAN+rVV10": [1.54, 1.54, 0.7, 3.5, 5.4], "optB88-vdW": [1.3, 1.3, 3.4, 5.7, 7.3], "RPBE": [0.75, 0.75, 9.2, 10.5, 11.4], "log10_prefactor": 17.1}], "(Cp)*": [{"step": "(Cp)* → cyclo[CCHCHCHCH]* + H*", "rev-vdW-DF2": [0.0, 0.96, 4.1, 5.6, 6.7], "r²SCAN+rVV10": [0.02, 1.03, 3.4, 5.0, 6.2], "optB88-vdW": [0.1, 1.05, 3.2, 4.8, 6.0], "RPBE": [0.26, 1.08, 2.8, 4.6, 5.8], "bonds_at_the_saddle": "C–H 1.71 Å", "log10_prefactor": 14.1}]}, "the_precursor_alone": {"about": "One dose and purge of the precursor on the clean face at 400 °C, in rev-vdW-DF2's simulation.", "gases_given_off_less_taken_up_per_nm2": {"H2(g)": 6.4, "MoH2Cp2(g)": -1.6, "C2H2(g)": 0.082, "CpH(g)": 0.037}, "left_on_each_nm2": {"C2*": 3.9, "Mo(cyclo[CCHCHCHCH])*": 1.6}, "one_of_its_routes": "MoH2Cp2(g) → Mo(cyclo[CCHCHCHCH])* + 4 H2(g) + 5/2 C2*", "steps": [{"step": "MoH2Cp2(g) → MoH2Cp2*", "values": "as above"}, {"step": "MoH2Cp2* → MoH2(Cp)* + (Cp)*", "values": "as above"}, {"step": "MoH2(Cp)* → MoH(Cp)* + H*", "values": "as above"}, {"step": "MoH(Cp)* → Mo(Cp)* + H*", "values": "as above"}, {"step": "Mo(Cp)* → Mo(cyclo[CCHCHCHCH])* + H*", "values": "as above"}, {"step": "(Cp)* → cyclo[CCHCHCHCH]* + H*", "values": "as above"}, {"step": "cyclo[CCHCHCHCH]* → cyclo[CCCHCHCH]* + H*", "rev-vdW-DF2": [0.49, 1.02, 3.8, 5.5, 6.7], "r²SCAN+rVV10": [0.45, 1.04, 3.6, 5.3, 6.5], "optB88-vdW": [0.56, 1.08, 3.1, 4.9, 6.2], "RPBE": [0.44, 0.99, 4.1, 5.7, 6.9], "bonds_at_the_saddle": "C–H 1.60 Å", "log10_prefactor": 14.4}, {"step": "cyclo[CCCHCHCH]* → CCHCHCHC*", "rev-vdW-DF2": [0.19, 1.06, 2.3, 4.2, 5.6], "r²SCAN+rVV10": [0.29, 1.19, 1.0, 3.1, 4.6], "optB88-vdW": [0.17, 1.06, 2.4, 4.3, 5.6], "RPBE": [0.34, 1.11, 1.9, 3.8, 5.2], "bonds_at_the_saddle": "C–C 2.14 Å", "log10_prefactor": 13.6}, {"step": "CCHCHCHC* → CHCHC* + CHC*", "rev-vdW-DF2": [-0.06, 1.21, 0.4, 2.5, 4.0], "r²SCAN+rVV10": [-0.15, 1.17, 0.9, 2.9, 4.4], "optB88-vdW": [0.03, 1.3, -0.5, 1.8, 3.4], "RPBE": [0.22, 1.43, -1.9, 0.6, 2.4], "bonds_at_the_saddle": "C–C 2.14 Å", "log10_prefactor": 13.2}, {"step": "CHCHC* → CHC* + CH*", "rev-vdW-DF2": [0.94, 1.69, -3.6, -0.6, 1.5], "r²SCAN+rVV10": [1.03, 1.84, -5.2, -1.9, 0.4], "optB88-vdW": [0.99, 1.7, -3.8, -0.7, 1.4], "RPBE": [1.08, 1.73, -4.1, -1.0, 1.2], "bonds_at_the_saddle": "C–C 2.08 Å", "log10_prefactor": 14.2}, {"step": "CHC* → C2* + H*", "times": "2", "rev-vdW-DF2": [0.51, 0.95, 4.4, 6.0, 7.1], "r²SCAN+rVV10": [0.48, 0.99, 4.0, 5.6, 6.8], "optB88-vdW": [0.56, 0.98, 4.1, 5.7, 6.9], "RPBE": [0.61, 1.02, 3.7, 5.4, 6.6], "bonds_at_the_saddle": "C–H 1.53 Å", "log10_prefactor": 14.3}, {"step": "CH* → C* + H*", "rev-vdW-DF2": [1.02, 1.3, 0.4, 2.7, 4.3], "r²SCAN+rVV10": [1.06, 1.41, -0.7, 1.7, 3.4], "optB88-vdW": [1.1, 1.34, 0.0, 2.3, 3.9], "RPBE": [1.14, 1.41, -0.7, 1.8, 3.5], "bonds_at_the_saddle": "C–H 1.61 Å", "log10_prefactor": 14.1}, {"step": "2 C* → C2*", "times": "1/2", "rev-vdW-DF2": [-1.4, 0.31, 9.8, 10.4, 10.8], "r²SCAN+rVV10": [-1.55, 0.33, 9.6, 10.2, 10.6], "optB88-vdW": [-1.43, 0.35, 9.4, 10.0, 10.5], "RPBE": [-1.37, 0.29, 10.0, 10.5, 10.9], "bonds_at_the_saddle": "C–C 2.10 Å", "log10_prefactor": 13.1}, {"step": "2 H* → H2*", "times": "4", "values": "as above"}, {"step": "H2* → H2(g)", "times": "4", "values": "as above"}]}, "by_thermodynamics": {"about": "Each reactant's most favourable overall reaction by itself or with the film, whatever its rate, among the calculated solids and this network's gases, by rev-vdW-DF2's free energy at 300 °C.", "MoH2Cp2": {"reaction": "57/4 Mo3Si(s) + MoH2Cp2(g) → 19/4 Mo5Si3(s) + 10 Mo2C(s) + 6 H2(g)", "electronic energy, and free energy at 200, 300 and 400 °C with each gas at 1 bar, in eV": {"rev-vdW-DF2": [-3.91, -8.16, -8.78, -9.41], "r²SCAN+rVV10": [-2.19, -6.44, -7.05, -7.68], "optB88-vdW": [-3.9, -8.15, -8.76, -9.39], "RPBE": [-1.16, -5.41, -6.03, -6.66]}, "agreement": "The functionals agree on the sign at 300 °C, where they differ by up to 2.75 eV, or 36% of its mean size."}, "SiH3CH3": {"reaction": "11/4 Mo3Si(s) + SiH3CH3(g) → 5/4 Mo5Si3(s) + Mo2C(s) + 3 H2(g)", "electronic energy, and free energy at 200, 300 and 400 °C with each gas at 1 bar, in eV": {"rev-vdW-DF2": [-0.38, -1.69, -1.89, -2.1], "r²SCAN+rVV10": [-0.08, -1.39, -1.59, -1.8], "optB88-vdW": [-0.2, -1.51, -1.71, -1.92], "RPBE": [0.13, -1.18, -1.38, -1.59]}, "agreement": "The functionals agree on the sign at 300 °C, where they differ by up to 0.51 eV, or 31% of its mean size."}}, "decomposition_in_the_gas": {"method": "Single points in Gaussian bases in our DFT code, on PBE0-D3(BJ) structures, for the single steps that a search with the learned potential OrbMol-v2 found likeliest. Saddles have transition-state theory's rates, and bonds that break without one a ceiling, from rejoining at every collision. The rates are for 10 Pa of the vapour in 100 Pa of N2, and are forward ones alone, so less is lost where the products rejoin. Surfaces, chains and routes of several steps aren't counted, and can be far faster. Against 5 measured rates of silanes' and aluminium alkyls' eliminations at high pressure, the rates were off by a mean factor of 18.1 in ωB97M-V, 19.8 in PBE0-D3(BJ) and 86.0 in r²SCAN-D4. As free-energy barriers, in ωB97M-V, 8 differences between them of over 0.2 eV (0.68 on average) were 29% off, and 100% had the right sign. So ωB97M-V missed our pass mark (tenfold, with differences under 50% off and 85% right in sign). No transition metal's rate was checked, nor the slowing at low pressure. These rates aren't in the simulation.", "MoH2Cp2": {"fastest_at_400_°C": "MoH2Cp2 → MoCp2 + H2", "doubts": ["Some of these results are doubtful; see the notes after them."], "log10 of a ceiling on the calculated channels' forward rate per second at 200, 300 and 400 °C": {"ωB97M-V": [-1.3, 1.6, 3.7], "PBE0-D3(BJ)": [-1.9, 1.2, 3.3], "r²SCAN-D4": [-2.4, 0.8, 3.0], "ωB97M(2)": [-4.0, -0.6, 1.8]}, "notes_on_the_results": {"doubts": ["The fastest channel, MoH2Cp2 → MoCp2 + H2, needs a change of spin, so its real rate may be lower by many powers of ten.", "CCSD(T)'s barrier of MoH2Cp2 → MoCp2 + H2 isn't given, as its restricted orbitals can't hold opposed spins."]}}, "SiH3CH3": {"fastest_at_400_°C": "SiH3CH3 → SiHCH3 + H2", "doubts": ["This molecule is one of the check's. At 915 °C and high pressure, ωB97M-V's rate for single molecules is 1.8 times too slow."], "log10 of the calculated channels' forward rate per second at 200, 300 and 400 °C": {"ωB97M-V": [-14.1, -9.2, -5.7], "PBE0-D3(BJ)": [-12.9, -8.2, -4.9], "r²SCAN-D4": [-12.6, -7.9, -4.7], "ωB97M(2)": [-15.1, -10.0, -6.4], "CCSD(T)": [-14.6, -9.5, -6.0]}}}}, "simulated_growth": {"about": "Simulated every 25 °C. Growth is the metal's atoms a nm² in the last cycle, and counts from 0.15. It's unlimited, as in chemical vapour deposition, if it's over 30 or if a dose of the precursor by itself still deposits over a quarter as much after 200 to 1,900 s of it, on the shared steps, which lack any traps or routes that this cycle's add. That deposit may then still be changing, by tenfold or more. What one reactant deposits otherwise is named at about that share, and etching is a net loss of the metal. Such rates assume an endless supply of gas. Self-limited growth needn't be saturated, since the cycle may clear the residues that stop a reactant by itself. A window is where growth is self-limited, the metal's share of the deposit is within 9 at.% of the film's, the precursor doesn't go on depositing with its residues, and no foreign solid is named. One is named only if it's favoured at the end of every dose (in unlimited growth, of the precursor's), among the elements and the incomplete set of compounds, nearly all binary, that were calculated. The face also has to hold over one atom a nm² of each of its foreign elements, even if only in whole ligands, so a solid may be favoured within a window too. Of several, the one that gains most for each of its atoms is named, though another may be more stable. All four functionals put every checked deposition from a halide, a carbonyl or RuO4 too far uphill, by about half of its enthalpy's mean size, so a lack of growth, or etching, may be false even where they agree.", "doubt": "Any metal from the precursor by itself grows at this compound face's rates, though it would soon cover the face, so such growth may be false. The precursor's carbon has no sink in the model's main runs, so any that stays shuts the face, and limits the growth by assumption. A lack of deposition by the precursor alone, or a window's upper end, is therefore no sign that it's stable. In the other limit, if its carbon can also become graphite with no barrier, which may be too easy, the precursor alone first goes on depositing at 500 °C in rev-vdW-DF2. Only bare C atoms and chains become graphite, so any other fragments can jam the face, and delay that by over 100 K.", "rev-vdW-DF2": {"outcomes": {"50 to 250 °C": "no growth of Mo3Si, with solid C favoured", "275 to 650 °C": "no growth of Mo3Si, with solid SiC favoured"}, "°C": [100, 150, 200, 250, 300, 350, 400], "Mo in a cycle": [0, 0, 0, 0, 0, 0, 0], "Si in a cycle": [0, 0.039, 0, 0, 0, 0, 0], "Mo from the precursor alone, with no sink for its carbon": [0, 0, 0, 0, 0, 0, 0], "Mo from the precursor alone, if its residues can form solids, and its carbon graphite, with no barrier": [0, 0, 0, 0, 0, 0, 0], "still_changing_in_the_last_cycle": "450 to 475 °C", "C left in broken ligands by its first dose": [6.8, 6.7, 7.8, 9.1, 13, 17, 16], "at_400_°C_where_the_cycles_give_no_growth": {"left_on_each_nm2": {"Si*": 18, "C2*": 4.5, "Mo(cyclo[CCHCHCHCH])*": 1.5}, "most_limiting_step": "Mo(cyclo[CCHCHCHCH])* → Mo* + cyclo[CCHCHCHCH]*, in the dose and purge of SiH3CH3. Its barrier on the bare face is 2.49 eV. Made ten times faster both ways, it raises the growth a few cycles later from 0.0011 to 0.01, the most of 18 tried that pile up no residue. Over the last 20 of 200 more cycles the mean growth is 0.0029 with that haste, and 0.00097 without. It makes a bare adatom, which real growth may not need."}}, "r²SCAN+rVV10": {"outcomes": {"50 to 200 °C": "no growth of Mo3Si, with solid C favoured", "225 to 650 °C": "no growth of Mo3Si, with solid SiC favoured"}, "°C": [100, 150, 200, 250, 300, 350, 400], "Mo in a cycle": [0, 0, 0, 0, 0, 0, 0], "Si in a cycle": [0, 0.012, 0, 0, 0, 0, 0], "Mo from the precursor alone, with no sink for its carbon": [0, 0, 0, 0, 0, 0, 0], "Mo from the precursor alone, if its residues can form solids, and its carbon graphite, with no barrier": [0, 0, 0, 0, 0, 0, 0], "still_changing_in_the_last_cycle": "525 °C", "C left in broken ligands by its first dose": [8.8, 8.6, 8.8, 9.4, 11, 16, 17], "at_400_°C_where_the_cycles_give_no_growth": {"left_on_each_nm2": {"Si*": 18, "C2*": 4.2, "Mo(cyclo[CCHCHCHCH])*": 1.7}, "most_limiting_step": "Mo(cyclo[CCHCHCHCH])* → Mo* + cyclo[CCHCHCHCH]*, in the dose and purge of SiH3CH3. Its barrier on the bare face is 2.69 eV. Made ten times faster both ways, it raises the growth a few cycles later from 4.2e-05 to 0.00042, the most of 16 tried that pile up no residue. Over the last 20 of 200 more cycles the mean growth is 0.0004 with that haste, and 4.2e-05 without. It makes a bare adatom, which real growth may not need."}}, "optB88-vdW": {"outcomes": {"50 to 225 °C": "no growth of Mo3Si, with solid C favoured", "250 to 575 °C": "no growth of Mo3Si, with solid SiC favoured", "600 °C": "no growth of Mo3Si, with solid SiC favoured; the precursor by itself deposits more if its residues can form MoC", "625 to 650 °C": "self-limited growth, off the film's composition, with solid SiC favoured; the precursor by itself deposits more if its residues can form MoC"}, "°C": [100, 150, 200, 250, 300, 350, 400], "Mo in a cycle": [0, 0, 0, 0, 0, 0, 0.0087], "Si in a cycle": [0, 0.013, 0, 0, 0, 0, 0.018], "Mo from the precursor alone, with no sink for its carbon": [0, 0, 0, 0, 0, 0, 0], "Mo from the precursor alone, if its residues can form solids, and its carbon graphite, with no barrier": [0, 0, 0, 0, 0, 0, 0], "still_changing_in_the_last_cycle": "125 °C", "C left in broken ligands by its first dose": [2.3, 2.7, 3.6, 5.6, 8.5, 15, 16], "at_400_°C_where_the_cycles_give_no_growth": {"left_on_each_nm2": {"Si*": 18, "C2*": 2.9, "Mo(cyclo[CCHCHCHCH])*": 2.1}, "most_limiting_step": "None was confirmed. Making Mo(cyclo[CCHCHCHCH])* → Mo* + cyclo[CCHCHCHCH]* ten times faster both ways raises the growth a few cycles later from 0.0088 to 0.068, the most of 20 tried that pile up no residue, but that gain fades. Over the last 20 of 200 more cycles the mean growth is 0.013 with that haste, and 0.0094 without. No other step was followed so long."}}, "RPBE": {"outcomes": {"50 to 200 °C": "no growth of Mo3Si, with solid C favoured", "225 to 650 °C": "no growth of Mo3Si, with solid SiC favoured"}, "°C": [100, 150, 200, 250, 300, 350, 400], "Mo in a cycle": [0, 0, 0, 0, 0, 0, 0], "Si in a cycle": [0.07, 0, 0, 0, 0, 0, 0.0062], "Mo from the precursor alone, with no sink for its carbon": [0, 0, 0, 0, 0, 0, 0], "Mo from the precursor alone, if its residues can form solids, and its carbon graphite, with no barrier": [0, 0, 0, 0, 0, 0, 0], "still_changing_in_the_last_cycle": "100 °C", "C left in broken ligands by its first dose": [0, 0.01, 0.021, 0.037, 0.063, 0.12, 0.27], "at_400_°C_where_the_cycles_give_no_growth": {"left_on_each_nm2": {"Si*": 18, "Mo(cyclo[CCHCHCHCH])*": 1.2, "C2*": 1.1}, "most_limiting_step": "Mo(cyclo[CCHCHCHCH])* → Mo* + cyclo[CCHCHCHCH]*, in the dose and purge of SiH3CH3. Its barrier on the bare face is 2.42 eV. Made ten times faster both ways, it raises the growth a few cycles later from 0.0033 to 0.028, the most of 2 tried that pile up no residue. Over the last 20 of 200 more cycles the mean growth is 0.013 with that haste, and 0.0055 without. It makes a bare adatom, which real growth may not need."}}, "rev-vdW-DF2, if every adsorbate crowds every other": {"50 °C": "no growth of Mo3Si", "75 to 200 °C": "no growth of Mo3Si, with solid C favoured", "225 to 450 °C": "no growth of Mo3Si, with solid SiC favoured", "475 to 550 °C": "no growth of Mo3Si", "575 to 625 °C": "no growth of Mo3Si; the precursor by itself deposits more if its residues can form MoC", "650 °C": "no growth of Mo3Si"}}, "one_simulated_cycle": {"about": "Cycle 100 of rev-vdW-DF2's simulation at 400 °C, on each nm². Only the largest amounts are given.", "doses": [{"dose": "MoH2Cp2", "gases_given_off_less_taken_up": {}, "left_after_its_purge": {"Si*": 18, "C2*": 4.5, "Mo(cyclo[CCHCHCHCH])*": 1.6}, "change_in_solids": {}}, {"dose": "SiH3CH3", "gases_given_off_less_taken_up": {"H2(g)": 0.0062}, "left_after_its_purge": {"Si*": 18, "C2*": 4.5, "Mo(cyclo[CCHCHCHCH])*": 1.5}, "change_in_solids": {}}]}, "simulated_window_up_to_400_°C": {"rev-vdW-DF2": "none", "r²SCAN+rVV10": "none", "optB88-vdW": "none", "RPBE": "none", "agreement": "No functional has one.", "rev-vdW-DF2, if every adsorbate crowds every other": "none"}}